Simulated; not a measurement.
{"formula": "RbLiNp2S4", "space_group": "Cmcm", "property": "relaxed structure and formation energy", "method": {"name": "r²SCAN", "program": "dft", "known_error": "On compounds of Pa to Cm in our tests, with or without rVV10, it missed over 50 measured formation enthalpies by 0.07 to 0.08 eV per atom and 147 volumes by 2.2% on average."}, "notes": ["A learned potential took the relaxation's first steps, and DFT finished it. No distortion of lower symmetry was looked for, except any that an order of spins or orbitals brings, so the crystal may be unstable against one.", "The hull is built from a list of measured and predicted phases of these elements, in the same method. Most of those were relaxed by a learned potential and then loosely by DFT, which in a few left the potential's cell as it was.", "In our tests the cohesive energies of Th to Cm missed by up to 1 eV per atom.", "A label such as S1 counts that element's sites, in the structure's order.", "The formation energy is relative to bcc Rb, bcc Li, α-Np and orthorhombic S₈.", "Our list of phases has no other structure of this formula, so none was compared.", "A partly filled 5f shell has several states in r²SCAN, and a calculation can end in one that is up to 0.1 eV per atom above the lowest, with another gap and another ranking of the magnetic orders.", "The moments on neptunium are the spins alone, without the orbital moment, which opposes the spin and is usually as large or larger. The real moments on neptunium, and their order, may be quite different, or they may vanish.", "Neptunium has no stable isotope, so this crystal is radioactive.", "r²SCAN can choose the wrong magnetic order, or give one to a crystal that really has none."], "caution": "Some of these results are doubtful; see the notes after them.", "values": {"formation_energy_eV_per_atom": -1.949, "energy_above_hull_meV_per_atom": 0, "cohesive_energy_eV_per_atom": 4.81, "band_gap_eV": 0.43, "gap_is_direct": false, "least_direct_gap_eV": 0.46, "density_g_per_cm3": 5.61, "volume_Å3_per_atom": 25.68, "magnetic_order": "antiferromagnetic", "kind_of_order_is_decided_in_this_method": false, "net_moment_μB_per_formula_unit": 0.0, "dimensions_of_bonding": 3, "is_polar": false, "nearest_neighbours_Å": {"Li–S": 2.39, "Np–S": 2.81, "Rb–S": 3.33}, "neighbours": {"Rb": "8 S (2 at 3.33, 4 at 3.46 and 2 at 3.84 Å) and 3 Li (2 at 3.78 and 1 at 3.82 Å) [1 more S at 4.37 Å]", "Li": "4 S (2 at 2.39 and 2 at 2.41 Å) [LiS₄ tetrahedron, angles 106 to 119°]", "Np": "6 S (4 at 2.81 and 2 at 2.91 Å) [NpS₆ octahedron, angles 83 to 96°]", "S1": "4 Np at 2.91 Å and 2 Rb at 3.84 Å", "S2": "2 Li at 2.41 Å (119° apart), 2 Np at 2.81 Å and 2 Rb at 3.33 Å", "S3": "1 Li at 2.39 Å, 3 Np at 2.81 Å and 2 Rb at 3.46 Å"}, "shortest_distances_of_other_pairs_Å": {"Li–Np": 3.45}, "lowest_mixture_of_other_formulas": [{"formula": "RbNpS2", "space_group": "R-3m", "share_of_atoms": 0.5, "formation_energy_eV_per_atom": -1.961, "structure_is_from": "Alexandria"}, {"formula": "Np2S3", "space_group": "Pnma", "share_of_atoms": 0.312, "formation_energy_eV_per_atom": -2.181, "structure_is_from": "the Materials Project"}, {"formula": "Li2S", "space_group": "Fm-3m", "share_of_atoms": 0.188, "formation_energy_eV_per_atom": -1.511, "structure_is_from": "the Materials Project"}], "energy_above_that_mixture_meV_per_atom": -4}, "structure": {"cell": {"a": 4.156, "b": 13.938, "c": 14.189}, "sites": [["Rb", "4c", 0, 0.1061, 0.25], ["Li", "4c", 0, 0.8323, 0.25], ["Np", "8f", 0, 0.3672, 0.059], ["S", "4a", 0, 0, 0], ["S", "4c", 0, 0.4195, 0.25], ["S", "8f", 0, 0.2588, 0.6076]], "relaxed_in": "r²SCAN", "before_relaxation": {"source": "a calculated one from the Alexandria database", "left_out_as_compressed": true, "compared_with": "the relaxed cell, which is over 3% larger"}}, "notes_on_the_results": {"notes": ["Through its 4 S, Li shares edges with 4 Np, and corners with 2 Li (Li–S–Li 119°) and 2 Np. Through its 6 S, Np shares edges with 2 Li and 5 Np, and corners with 1 Li and 3 Np (Np–S–Np 150 to 180°). That count leaves out Rb.", "The band gap is indirect, from the zone-boundary point k = (0, 0, 0.5) to the zone-boundary point k = (0, 1, 0). The least direct gap lies at the zone-boundary point k = (0, 1, 0). r²SCAN puts the filled 5f levels of neptunium too high and the empty ones too low, so the real gap may be much wider than r²SCAN's. Here k is in the reciprocal axes of the conventional cell.", "Its bands and formation energy have no values with spin–orbit coupling, since the further runs for that didn't find the crystal's gap again, even without the coupling. Those runs have no gap, with the coupling or without it.", "Its orders lie further apart than couplings of spins could put them, mostly by their fillings of the 5f orbitals, so the order is in doubt."]}, "run_times": {"relaxation_and_ground_state": ["The learned potential PET-OMat, first guess at the structure, which DFT may not use (16 atoms): 10 s on 4 vCPUs (AMD EPYC).", "r²SCAN single point, 4 runs (16 atoms, spin-polarised): from 2.2 min (48 k-points, light settings) to 8.3 min (24 k-points) on 4 vCPUs (Intel Xeon), summing to 17 min.", "r²SCAN single point, 14 runs (spin-polarised): from 21 s to 24 min (both of those: 32 atoms, 24 k-points, light settings) on 16 vCPUs, summing to 38 min.", "r²SCAN relaxation, 2 runs (16 atoms, 96 k-points, spin-polarised): 2.7 min (4 steps) and 4.3 min (7 steps) on 16 vCPUs (Intel Xeon).", "r²SCAN single point with band energies, 3 runs (16 atoms, spin-polarised): from 29 s (40 k-points, bands at 8 k-points) to 52 s (96 k-points, bands at 111 k-points) on 16 vCPUs (AMD EPYC), summing to 2.0 min.", "r²SCAN+SOC single point with band energies (16 atoms, 40 k-points, bands at 8 k-points): 17 min on 16 vCPUs (Intel Xeon).", "Together these used 18 vCPU-hours."]}}